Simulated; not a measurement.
{"formula": "Cs2Sr(CO3)2", "space_group": "R-3m", "property": "spin–orbit splittings at the band edges", "method": {"name": "r²SCAN with spin–orbit coupling", "program": "dft", "known_error": "In our tests on 11 semiconductors with no atom heavier than tellurium, r²SCAN's split-off energies were typically 5% under the measured ones (in Carrier and Wei, arXiv:cond-mat/0403409), while its gaps are usually too narrow, and its spin splittings have had only one test against measurement (Sakano et al., arXiv:1205.3005)."}, "notes": ["The bands, and so the gap, were made self-consistent with spin–orbit coupling, with no atom moved.", "The crystal has an inversion, which with time reversal keeps every level twofold, so no band's spins are split.", "The remaining notes are on the crystal's structure and ground state.", "The gap in r²SCAN is typically 20 to 30% too narrow, by our tests."], "values": {"r²SCAN_gap_without_the_coupling_eV": 5.02, "r²SCAN_gap_with_the_coupling_eV": 5.02, "valence_top_at": "Γ", "conduction_bottom_at": "Γ", "valence_spin_splitting_meV": 0, "valence_spin_splitting_coefficient_α_eV_Å": 0, "conduction_spin_splitting_meV": 0, "conduction_spin_splitting_coefficient_α_eV_Å": 0}, "structure": {"cell": {"a": 5.779, "c": 19.877}, "sites": [["Cs", "6c", 0, 0, 0.213], ["Sr", "3a", 0, 0, 0], ["C", "6c", 0, 0, 0.4048], ["O", "18h", 0.129, 0.871, 0.5949]], "relaxed_in": "r²SCAN", "starting_structure": "a calculated one, made by putting other elements into a structure from the Materials Project or the Crystallography Open Database and relaxing it with the learned potential PET-OMat"}, "ground_state": {"method": "r²SCAN", "program": "dft", "energy_above_hull_meV_per_atom": 13, "magnetic_order": "none"}, "notes_on_the_results": {"notes": ["Without the coupling, neither edge is a threefold level that lies clear of the other bands, so no split-off energy is given."]}, "run_times": {"this_property": ["r²SCAN+SOC single point with band energies (11 atoms, 4×4×4 k-mesh, with a search for the band edges over many further k-points): 14 s on 16 vCPUs (Intel Xeon)."]}}